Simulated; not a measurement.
{"formula": "YCuSnS3", "space_group": "P2_1/m", "property": "effective masses", "method": {"name": "r²SCAN without spin–orbit coupling or phonons, as the bare bands' conductivity masses, averaged over each edge's carriers at 300 K", "program": "The DFT code and BoltzTraP2 26.3.1", "known_error": "In our tests against HSE06 with spin–orbit coupling, r²SCAN's mean masses were 8% off for the electrons of 12 semiconductors and 13% off for the holes of nine, which were mostly too light."}, "notes": ["A carrier's mass is the harmonic mean over directions.", "The distance to the next band is the least at one k-point, among the states within 0.1 eV of the edge.", "Coordinates of k are in the reciprocal axes of the conventional cell.", "The remaining notes are on the crystal's structure and ground state.", "r²SCAN puts Cu's and Ag's filled d levels too high, so such a compound's gap is typically 0.6 to 1.1 eV too narrow, and can close."], "structure": {"cell": {"a": 4.006, "b": 10.279, "c": 6.708, "beta": 106.36}, "sites": [["Y", "2a", 0, 0, 0], ["Cu", "2e", 0.4539, 0.25, 0.9482], ["Sn", "2e", 0.5911, 0.25, 0.5095], ["S", "2e", 0.0671, 0.25, 0.153], ["S", "4f", 0.3735, 0.0692, 0.7312]], "relaxed_in": "r²SCAN", "starting_structure": "a calculated one from the Alexandria database"}, "values": {"electron_mass_mₑ": 0.83, "electron_masses_by_direction_mₑ": {"at 6° from a": 0.43, "at 6° from the normal to the ab plane": 1.2, "along b": 2.2}, "electron_density_of_states_mass_mₑ": 1.1, "effective_density_of_conduction_states_at_300_K_per_cm3": 3.1e+19, "conduction_bottom_at": "zone-boundary point k = (0, 0, 0.5)", "distance_to_the_next_conduction_band_eV": 0.12, "hole_mass_mₑ": 1.0, "hole_masses_by_direction_mₑ": {"at 7° from the normal to the ab plane": 0.68, "at 7° from a": 0.96, "along b": 2.8}, "hole_density_of_states_mass_mₑ": 1.1, "effective_density_of_valence_states_at_300_K_per_cm3": 2.8e+19, "valence_top_at": "Γ", "distance_to_the_next_valence_band_eV": 0.07}, "ground_state": {"method": "r²SCAN", "program": "dft", "energy_above_hull_meV_per_atom": 27, "magnetic_order": "none"}, "run_times": {"this_property": ["r²SCAN single point with band energies, 6 runs (12 atoms, 40 k-points): from 8 s (bands at 72 k-points) to 23 s (bands at 287 k-points) on 16 vCPUs (AMD EPYC), summing to 86 s.", "BoltzTraP2, band interpolation and Boltzmann transport (12 atoms, 6 bands, 680 irreducible k-points): 24 s on 4 vCPUs (Intel Xeon).", "Together these used 25 vCPU-minutes."]}}